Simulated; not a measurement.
{"formula": "Mg2CdWN4", "space_group": "Pmn2_1", "property": "relaxed structure and formation energy", "method": {"name": "r²SCAN", "program": "dft", "known_error": "On compounds other than oxides and halides in our tests, it missed measured formation enthalpies by 0.06 eV per atom and volumes by 1.6% on average. Its competing phases and elements may have used any of our builds. Put on one zero, their energies agreed within 0.13 meV per atom in nine of ten, but about one magnetic run in fifty ended in another state."}, "notes": ["A learned potential took the relaxation's first steps, and DFT finished it. No distortion of lower symmetry was looked for, except any that an order of spins or orbitals brings, so the crystal may be unstable against one.", "The values with spin–orbit coupling rest on a further run, with no atom moved. All the others leave it out.", "The hull is built from a list of measured and predicted phases of these elements, in the same method. Most of those were relaxed by a learned potential and then loosely by DFT, which in a few left the potential's cell as it was.", "In our tests the cohesive energies of 22 transition metals missed by 0.4 eV per atom on average, and a compound carries its elements' errors in proportion.", "A label such as N1 counts that element's sites, in the structure's order.", "The formation energy is relative to hcp Mg, hcp Cd, bcc W and N₂ molecules.", "Our list of phases has no other structure of this formula, so none was compared.", "The gap in r²SCAN is typically 20 to 30% too narrow, by our tests."], "values": {"formation_energy_eV_per_atom": -0.764, "energy_above_hull_meV_per_atom": 45, "cohesive_energy_eV_per_atom": 4.72, "band_gap_eV": 2.88, "gap_is_direct": false, "least_direct_gap_eV": 3.18, "density_g_per_cm3": 6.1, "volume_Å3_per_atom": 13.64, "magnetic_order": "none", "formation_energy_with_spin_orbit_eV_per_atom": -0.757, "band_gap_with_spin_orbit_eV": 2.87, "least_direct_gap_with_spin_orbit_eV": 3.18, "dimensions_of_bonding": 3, "is_polar": true, "nearest_neighbours_Å": {"W–N": 1.86, "Mg–N": 2.07, "Cd–N": 2.25}, "neighbours": {"Mg": "4 N (1 at 2.07, 1 at 2.09 and 2 at 2.10 Å) [MgN₄ tetrahedron, angles 107 to 113°]", "Cd": "4 N (2 at 2.25, 1 at 2.28 and 1 at 2.29 Å), 4 W (1 at 3.35, 1 at 3.39 and 2 at 3.44 Å) and 8 Mg at 3.35 to 3.41 Å [CdN₄ tetrahedron, angles 107 to 119°]", "W": "4 N (1 at 1.86, 2 at 1.87 and 1 at 1.88 Å), 8 Mg (4 at 3.33, 2 at 3.37 and 2 at 3.42 Å) and 4 Cd (1 at 3.35, 1 at 3.39 and 2 at 3.44 Å) [WN₄ tetrahedron]", "N1": "1 W at 1.88 Å, 2 Mg at 2.10 Å and 1 Cd at 2.28 Å", "N2": "1 W at 1.86 Å, 2 Mg at 2.07 Å and 1 Cd at 2.29 Å", "N3": "1 W at 1.87 Å, 2 Mg at 2.09 and 2.10 Å and 1 Cd at 2.25 Å"}, "shortest_distances_of_other_pairs_Å": {"Mg–Mg": 3.36}, "lowest_mixture_of_other_formulas": [{"formula": "Mg3WN4", "space_group": "Pmn2_1", "share_of_atoms": 0.5, "formation_energy_eV_per_atom": -1.076, "structure_is_from": "OQMD"}, {"formula": "MgWN2", "space_group": "P6_3/mmc", "share_of_atoms": 0.25, "formation_energy_eV_per_atom": -1.075, "structure_is_by_analogy": true}, {"formula": "N2", "space_group": "Pa-3", "share_of_atoms": 0.125, "formation_energy_eV_per_atom": -0.016, "structure_is_from": "the Materials Project"}, {"formula": "Cd", "share_of_atoms": 0.125}], "energy_above_that_mixture_meV_per_atom": 45}, "structure": {"cell": {"a": 6.88, "b": 5.828, "c": 5.443}, "sites": [["Mg", "4b", 0.2477, 0.1684, 0], ["Cd", "2a", 0, 0.3353, 0.5002], ["W", "2a", 0, 0.6768, 0.0052], ["N", "2a", 0, 0.3643, 0.9185], ["N", "2a", 0, 0.7009, 0.3457], ["N", "4b", 0.2191, 0.8289, 0.8835]], "relaxed_in": "r²SCAN", "before_relaxation": {"source": "a calculated one from the Alexandria database", "space_group": "Pmn2_1", "cell": {"a": 6.94, "b": 5.885, "c": 5.5}, "sites": [["Mg", "4b", 0.2477, 0.1687, 0], ["Cd", "2a", 0, 0.3361, 0.4995], ["W", "2a", 0, 0.6771, 0.0048], ["N", "2a", 0, 0.3643, 0.9182], ["N", "2a", 0, 0.7022, 0.3451], ["N", "4b", 0.2188, 0.8298, 0.8826]]}}, "notes_on_the_results": {"notes": ["Through its 4 N, Mg shares corners with 4 Mg (Mg–N–Mg 107 to 114°), 4 Cd and 4 W. Through its 4 N, Cd shares corners with 8 Mg and 4 W. Through its 4 N, W shares corners with 8 Mg and 4 Cd.", "No moments survive from a start with parallel spins.", "The band gap is indirect, from the zone-boundary point k = (0.5, 0, 0.5) to Γ. The least direct gap lies at Γ. Here k is in the reciprocal axes of the conventional cell."]}, "run_times": {"relaxation_and_ground_state": ["The learned potential PET-MAD, first guess at the structure, which DFT may not use (16 atoms): 12 s on 4 vCPUs (Intel Xeon).", "r²SCAN single point, 3 runs (16 atoms): from 15 s (36 k-points) to 42 s (200 k-points) on 4 vCPUs (Intel Xeon), summing to 86 s.", "r²SCAN relaxation (16 atoms, 48 k-points, 5 steps): 27 s on 4 vCPUs (Intel Xeon).", "r²SCAN single point with band energies (16 atoms, 48 k-points, bands at 73 k-points): 12 s on 16 vCPUs (Intel Xeon).", "r²SCAN single point with band energies (16 atoms, 48 k-points, bands at 9 k-points): 22 s on 4 vCPUs (Intel Xeon).", "r²SCAN+SOC single point with band energies (16 atoms, 36 k-points, bands at 14 k-points): 7 s on 16 vCPUs (AMD EPYC).", "Together these used 15 vCPU-minutes."]}}